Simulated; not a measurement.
{"formula": "YSc3Mg12", "space_group": "P4/mmm", "property": "orbital make-up of the electronic states", "method": {"name": "r²SCAN, with Löwdin's projections of the states", "program": "our DFT code", "known_error": "In our tests on 61 crystals, our DFT code and VASP agreed within 0.05 eV on a centre and 1 point on a share nine times in ten, but another choice of orbitals often changes a share by 10 to 60% of itself, and typically moves a centre by 0.1 eV, or by 0.3 for an early metal's d and 0.7 for a metal's p."}, "notes": ["Our DFT code projects the states on free atoms' orbitals, made orthogonal by Löwdin's method, and our own script averages over energy, so counts and shares are approximate.", "A shell's centre is the mean energy of the middle 80% of its filled states, over all its element's atoms, and its marks are the means around their 10% and 90% points. Its count includes its share of the bonds, so a formally empty shell has one too.", "Energies are from the Fermi level, and states are counted down to −17 eV. A shell may have gaps between its marks, so its centre is a mean and needn't be a level. Weight in a distant band can pull a mark far out, and the centre too.", "Densities of states are of both spins, and are converged to about 5%, except beside narrow peaks and in dips. Those at the Fermi level are averaged over about 0.1 eV, so beside a steep edge they take in its tail.", "The rest of the states lies in shells that aren't named, such as most elements' outer s, or in no orbital, as between the atoms. Most metals' empty p shells aren't projected on, so their neighbours' counts and shares take in part of that weight.", "The d shells of Y and Sc are wide enough to take in part of the neighbours' states, so their weight in the filled states and at the Fermi level can be too high."], "caution": "The crystal's structure or ground state is in some doubt; see the notes after the results.", "structure": {"cell": {"a": 4.578, "c": 17.957}, "sites": [["Y", "1a", 0, 0, 0], ["Sc", "1b", 0, 0, 0.5], ["Sc", "2g", 0, 0, 0.2553], ["Mg", "1c", 0.5, 0.5, 0], ["Mg", "1d", 0.5, 0.5, 0.5], ["Mg", "2h", 0.5, 0.5, 0.2555], ["Mg", "4i", 0, 0.5, 0.1319], ["Mg", "4i", 0, 0.5, 0.3777]], "relaxed_in": "r²SCAN", "starting_structure": "a calculated one from the Alexandria database"}, "values": {"filled_shells": {"Y 4d": {"electrons_per_atom": 3.0, "centre_eV": -1.02, "lower_mark_eV": -2.9, "upper_mark_eV": -0.1}, "Sc 3d": {"electrons_per_atom": 2.3, "centre_eV": -0.81, "lower_mark_eV": -2.5, "upper_mark_eV": -0.1}}, "states_at_the_fermi_level_per_eV_per_atom": 0.88, "mean_states_per_eV_per_atom_in_ranges_from_the_fermi_level": {"−1.5 to 0 eV": 0.65, "−0.3 to 0 eV": 0.88, "0 to 0.3 eV": 0.55, "0 to 1.5 eV": 0.56}, "shares_at_the_fermi_level_percent": {"Sc 3d": 50, "Y 4d": 15, "the rest": 34}, "states_at_the_fermi_level_per_eV_per_atom_of_its_element": {"Y 4d": 2.16, "Sc 3d": 2.36}}, "ground_state": {"method": "r²SCAN", "program": "our DFT code", "energy_above_hull_meV_per_atom": 10, "magnetic_order": "antiferromagnetic"}, "notes_on_the_results": {"notes": ["Within 1.5 eV of the Fermi level the density of states, per eV and atom and averaged over about 0.1 eV, is highest (0.89) at −0.10 eV. It stays above half of that from −1.38 to +0.18 eV. Within 1.5 eV of the Fermi level it is lowest (0.34) at +0.30 eV.", "The remaining notes are on the crystal's structure and ground state.", "Only some starts reach its moments, and DFT often gives such a metal moments that the real one lacks, so this one's may not be real."]}, "run_times": {"this_property": ["Our DFT code, r²SCAN single point with density of states (32 atoms, 108 k-points, 400-point k-mesh for the density of states, spin-polarised): 2.4 min on 16 vCPUs (AMD EPYC)."]}}